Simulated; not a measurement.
{"formula": "Ca2CdSnBr8", "space_group": "P2/m", "property": "spin–orbit splittings at the band edges", "method": {"name": "r²SCAN with spin–orbit coupling", "program": "dft", "known_error": "In our tests on 11 semiconductors with no atom heavier than tellurium, r²SCAN's split-off energies were typically 5% under the measured ones (in Carrier and Wei, arXiv:cond-mat/0403409), while its gaps are usually too narrow, and its spin splittings have had only one test against measurement (Sakano et al., arXiv:1205.3005)."}, "notes": ["The bands, and so the gap, were made self-consistent with spin–orbit coupling, with no atom moved.", "The crystal has an inversion, which with time reversal keeps every level twofold, so no band's spins are split.", "Coordinates of k are in the reciprocal axes of the conventional cell.", "The remaining notes are on the crystal's structure and ground state.", "The gap of a halide in r²SCAN+rVV10 is typically 25 to 35% too narrow, by our tests."], "values": {"r²SCAN_gap_without_the_coupling_eV": 2.92, "r²SCAN_gap_with_the_coupling_eV": 2.91, "valence_top_at": "zone-boundary point k = (0.5, 0.5, 0)", "conduction_bottom_at": "near k = (0.49, 0, 0.49)", "valence_spin_splitting_meV": 0, "valence_spin_splitting_coefficient_α_eV_Å": 0, "conduction_spin_splitting_meV": 0, "conduction_spin_splitting_coefficient_α_eV_Å": 0}, "structure": {"cell": {"a": 6.476, "b": 8.583, "c": 6.865, "beta": 90.07}, "sites": [["Ca", "2i", 0, 0.2436, 0], ["Cd", "1g", 0.5, 0, 0.5], ["Sn", "1h", 0.5, 0.5, 0.5], ["Br", "2m", 0.2523, 0, 0.8386], ["Br", "2n", 0.2412, 0.5, 0.854], ["Br", "4o", 0.2557, 0.2342, 0.3474]], "relaxed_in": "r²SCAN+rVV10", "starting_structure": "a calculated one from the Alexandria database"}, "ground_state": {"method": "r²SCAN+rVV10", "program": "dft", "energy_above_hull_meV_per_atom": 37, "magnetic_order": "none"}, "notes_on_the_results": {"notes": ["Without the coupling, neither edge is a threefold level that lies clear of the other bands, so no split-off energy is given."]}, "run_times": {"this_property": ["r²SCAN single point, 2 runs (12 atoms): 6 s (36 k-points) and 16 s (96 k-points) on 4 vCPUs (AMD EPYC).", "r²SCAN single point with band energies, 2 runs (12 atoms, 36 k-points): 6 s (bands at 53 k-points) and 15 s (bands at 69 k-points) on 16 vCPUs.", "r²SCAN+SOC single point with band energies (12 atoms, 36 k-points, with a search for the band edges over many further k-points): 10 s on 16 vCPUs (AMD EPYC).", "Together these used 9.7 vCPU-minutes."]}}